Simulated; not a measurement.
{"fragment": "SiH3SiH2", "formula": "Si2H5", "covered_by": "F*, 14 in the cell, or 14.4 a nm²", "face": "CsCl-type RuSi(110)", "about": "Part of a network of reactions for the thermal atomic layer deposition of RuSi on itself. The slab was cut from the crystal at rev-vdW-DF2's lattice (a = 2.931 Å), and is 6.3 Å thick, with its lowest 50% of atoms held and Ru and Si outermost. In rev-vdW-DF2 it had the lowest surface energy of 8 endings of 5 low-index faces that aren't polar, each in its smallest cell, at chemical potentials midway between those of the film's equilibria with its two neighbouring solids. In rev-vdW-DF2's tests of this slab with Cl, CO and an adatom, a finer k-mesh than the energies' moved an energy of adsorption by up to 0.03 eV (1.5%), a wider cell (where the site was the same) by 0.02 eV (1.1%), and more held layers by 0.04 eV (2.2%), where the percentages are of those energies' mean size. The film is taken to be this form of the crystal, though it may grow in another, or be amorphous.", "method": "Plane-wave PAW DFT in our DFT code. rev-vdW-DF2 made the structures and vibrations, from starts that learned potentials proposed, and r²SCAN+rVV10, optB88-vdW and RPBE are single points on those structures. optB88-vdW is close kin to rev-vdW-DF2, so their agreement shows little. RPBE has no dispersion, so it binds large fragments too weakly, to the slab and to each other. A star marks what is adsorbed. Energies are electronic, with no zero-point energy unless they say so. PET-MAD ran with D3 dispersion. The slab is Ru32Si32, with its lowest 32 atoms held, in a cell of 0.97 nm² by 25 Å, with a dipole correction. Its k-mesh is 2×2 shifted for structures and 3×3 for energies, which are extrapolated from a Gaussian smearing of 0.2 eV. Each energy had a search for lower electronic states. rev-vdW-DF2's also tested for a magnet, and the other methods have spin only where it found one. In a bond or a structure the slab's atoms are marked (s) and the layer's (l), and z is from the slab's highest atom under the layer alone. Atoms count as bonded within 1.22 times the sum of their covalent radii plus 0.1 Å, and hollows of different stacking aren't told apart. Wavenumbers are with the slab held still, so by the reduced mass the stretch of a bond to one of its atoms is too low, by up to about half where that atom is much the lighter. The layer is held still too, so the stretch of a heavy atom's bond to one of its light atoms can be several times too low. The layer's copies are spectators, and whatever the equation names is added to them. Every structure has that same count, which stay whole on the slab but are arranged anew, and its energy is taken against the layer alone, as its own search arranged it, which needn't be the lowest way. What is added can squeeze the spectators into the rest of a small cell, which can cost more than on a wide face at this coverage. Only a metal atom that is added, bare or in a complex, may bond to spectators, and not if one of its ligands is their like. Any other bond to one counts as another species, and so as another step. Whether such a layer would form, or last at a process's temperature, isn't tested here.", "the_layer_alone_in_rev-vdW-DF2": {"copies_by_their_bonds": {"F to 1 Si": 8, "F to 1 Ru and 1 Si": 6}, "it_rebuilds_the_face": "It moves atoms of the slab by up to about 1.8 Å."}, "known_errors": ["Against 9 binding energies of H, O and small molecules on Ru, Rh and Ir, derived from measurements, the mean absolute error was 0.33 eV (29% of the mean size) in rev-vdW-DF2, 0.49 (43%) in r²SCAN+rVV10, 0.33 (29%) in optB88-vdW and 0.29 (25%) in RPBE. In rev-vdW-DF2, all of them were too strong. RPBE's error is mostly that of NH₃ and two alkanes, which it binds too weakly or not at all. In rev-vdW-DF2, 7 differences between them of over 0.2 eV (0.61 on average) were 25% off, and 100% had the right sign. So rev-vdW-DF2 missed our pass mark (0.2 eV and 25%, with differences under 50% off and 85% right in sign). Trends between faces are barely tested. No measured case had a halogen, a precursor or a large ligand, or was on Mo or a compound.", "That check is of clean faces. Among spectators only two values were checked, water's binding among O on Ru and CO's barrier to burning among O on Rh (with 0.44 of a layer, against the measured 0.5), and the mean absolute error was 0.18 eV (20% of the mean size) in rev-vdW-DF2, 0.33 (37%) in r²SCAN+rVV10, 0.18 (21%) in optB88-vdW and 0.27 (30%) in RPBE. These are too few for a pass.", "A lower arrangement may exist. A fragment that is no step's reactant has seldom had such a start.", "Of 161 random states and tops on covered faces, a search twice as long from another seed found one lower by over 0.1 eV for 29 (18%), by 1.12 eV at most, and only a higher one for 25. It found one for 1 of the 2 that had none.", "In 14 random cases with no spin in the narrower cells, VASP's r²SCAN+rVV10 gave the saddles' heights over their two ends within 0.008 eV of this program's on average (1.0% of their mean size), and 0.04 eV at worst."], "search": "The learned potential PET-MAD relaxed 128 starts, and then 96 changes to the lowest. One more had DFT's state on the clean face, held while the spectators settled. Some were set aside, as a spectator rose out of contact with the slab (46 starts); one of the slab's atoms left its site (37 starts); it bonded to a spectator (15 starts); it broke up (7 starts). Another learned potential relaxed the lowest again. DFT relaxed 3 of the proposed structures.", "reaction": "2 SiH4(g) → SiH3SiH2* + 1.5 H2(g)", "its_energy_eV": {"clean": {"rev-vdW-DF2": -2.38, "r²SCAN+rVV10": -2.55, "optB88-vdW": -2.12, "RPBE": -1.42}}, "in_rev-vdW-DF2": {"bonded": "Si to 2 Ru and 2 Si; H to 1 Ru", "bonded_on_the_clean_face": "Si to 2 Ru and 2 Si; Si to 2 Ru; H to 1 Ru", "bonds_to_the_slab_Å": {"Si1–Ru(s)": [2.44, 2.65], "Si1–Si(s)": [2.89, 2.91], "H2–Ru(s)": [1.66]}, "own_bonds_Å": {"Si1–H2": 1.82, "Si1–H3": 1.49, "Si1–Si4": 2.37, "Si4–H5": 1.49, "Si4–H6": 1.49, "Si4–H7": 1.48}, "bader_charge_e": 0.43, "bader_charges_e": {"Si1": 0.95, "H2": -0.3, "H3": -0.6, "Si4": 2.25, "H5": -0.63, "H6": -0.63, "H7": -0.62}, "work_function_eV": {"the_layer_alone": 7.02, "with_it": 6.24}, "wavenumbers_cm-1": "90 126 176 184 247 338 432 508 528 535 638 831 858 896 910 948 1766 2155 2163 2171 2219", "to_the_nearest_spectators_Å": ["H2–F(l) 2.35", "H3–F(l) 2.60", "Si4–F(l) 2.73"], "structure_Å": "Si1 0.00 0.00 0.57; H2 1.39 1.09 0.13; H3 1.00 -0.98 1.09; Si4 -0.56 0.76 2.75; H5 -0.74 -0.54 3.45; H6 0.72 1.36 3.24; H7 -1.72 1.66 2.90; Si(s) 1.65 -1.03 -1.60; Si(s) -2.56 -1.25 0.12; Ru(s) -0.87 -0.83 -1.55; Ru(s) 0.95 1.46 -1.43; F(l) 3.69 1.33 0.53; F(l) 2.14 -3.27 1.51; F(l) 0.06 3.09 1.47"}, "doubts": ["Some of these results are doubtful; see the notes after them."], "notes_on_the_results": {"doubts": ["SiH3SiH2*, with the layer, moves an atom of the slab by about 2.36 Å, so it doesn't simply lie on the face as that was cut.", "In rev-vdW-DF2 1 of 3 starts of SiH3SiH2* didn't stay as they were. The lowest of those moved an atom of the surface by 2.6 Å, 0.65 eV above the given state.", "SiH3SiH2* on the clean face is 0.63 eV higher in rev-vdW-DF2 in the lowest pose found with no bond past the usual limit.", "In rev-vdW-DF2 1 of 6 starts of SiH3SiH2* on the clean face didn't stay as they were. The lowest of those became SiH2SiH2* + H*, 0.37 eV above the given state, which may be short-lived.", "The layer itself may not last. In rev-vdW-DF2 a structure of it in which one of the slab's atoms left its site lay 0.85 eV lower, and was set aside."]}, "run_times": ["a search for a fragment's layers with the learned potential PET-MAD (84 atoms): 1,757 s on 16 vCPUs (AMD EPYC).", "anneals by molecular dynamics, and relaxations with a learned potential, and not DFT (78 atoms): 114 s on one shared H100.", "relaxations with a learned potential, and not DFT, 2 runs (78 to 85 atoms): 2 to 3 s each on one shared H100.", "rev-vdW-DF2 relaxation of a slab in our DFT code, 8 runs (78 to 85 atoms): 73 to 223 s each on 16 vCPUs (AMD EPYC, Intel Xeon).", "rev-vdW-DF2 single point on a slab in our DFT code, with a search for lower electronic states, 6 runs (78 to 85 atoms): 17 to 274 s each on 16 vCPUs (AMD EPYC).", "a search for a fragment's poses with the learned potential PET-MAD (71 atoms): 102 s on 16 vCPUs (AMD EPYC).", "a search for a fragment's poses among spectators with the learned potential PET-MAD (85 atoms): 868 s on 16 vCPUs (AMD EPYC).", "a search for spectators' places around a held fragment with the learned potential PET-MAD (85 atoms): 313 s on 16 vCPUs (Intel Xeon).", "r²SCAN+rVV10 single point on a slab in our DFT code, with a search for lower electronic states, 3 runs (78 to 85 atoms): 154 to 447 s each on 16 vCPUs (Intel Xeon).", "optB88-vdW single point on a slab in our DFT code, with a search for lower electronic states, 3 runs (78 to 85 atoms): 32 to 82 s each on 16 vCPUs (AMD EPYC, Intel Xeon).", "RPBE single point on a slab in our DFT code, with a search for lower electronic states, 3 runs (78 to 85 atoms): 29 to 70 s each on 16 vCPUs (AMD EPYC, Intel Xeon).", "rev-vdW-DF2 force constants of an adsorbate by finite differences in our DFT code, 2 runs (85 atoms): 361 to 795 s each on 16 vCPUs (Intel Xeon)."]}